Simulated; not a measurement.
{"formula": "Zn3TeS2", "space_group": "Cc", "property": "point defect", "of": {"defect": "N on S's site", "site": ["S", "4a", 0.4005, 0.2568, 0.6369]}, "method": {"name": "HSE06 supercell at one k-point, with the atoms held where r²SCAN left them after a search in PBEsol, and corrected for its size", "program": "VASP 6.6.1, with our DFT code for the band gap and the permittivities, and pydefect 0.10.1 for the correction"}, "notes": ["Charges from +1 to −1 were calculated, in a supercell of 48 atoms whose images lie 10.5 Å apart. There, at one mean-value k-point, away from Γ, VASP relaxed eleven defect structures with PBEsol, and then, with r²SCAN, the best at each charge that the defect held. A relaxation stops, often at its first step in the second functional, once it is predicted to gain under 4 meV more in the first or 8 meV in the second, and that gain is counted. One that runs out of steps may have up to 50 meV left. The size correction (after Kumagai and Oba) uses a static permittivity of 9.6 to 9.7 by axis. Of two sites it is on the one that is lowest at a charge of −1, by 0.01 eV in PBEsol. Its other charges were started only there, and on another site its levels may differ.", "Only the nearest neighbours are listed, so longer bonds may be left out.", "The remaining notes are on the crystal's structure and ground state.", "The gap in r²SCAN is typically 20 to 30% too narrow, by our tests."], "caution": "Some of these results are doubtful; see the notes after them.", "structure": {"cell": {"a": 6.892, "b": 11.947, "c": 6.883, "beta": 109.35}, "sites": [["Zn", "4a", 0, 0.0813, 0], ["Zn", "4a", 0.0364, 0.2355, 0.5024], ["Zn", "4a", 0.0448, 0.3992, 0.0326], ["Te", "4a", 0.4021, 0.0859, 0.1348], ["S", "4a", 0.4005, 0.2568, 0.6369], ["S", "4a", 0.4021, 0.4171, 0.1359]], "relaxed_in": "r²SCAN", "starting_structure": "a calculated one from the Alexandria database"}, "values": {"host_band_gap_eV": 2.58, "stable_charges": [0, -1], "transition_levels": [{"charges": "0/-1", "above_valence_band_eV": 0.07, "below_conduction_band_eV": 2.5, "kind": "shallow acceptor"}]}, "ground_state": {"method": "r²SCAN", "program": "our DFT code", "energy_above_hull_meV_per_atom": 42, "magnetic_order": "none"}, "notes_on_the_results": {"notes": ["VASP then ran HSE06 on two of the defect's structures and on the perfect cell, with the atoms held. Those are the states that were stable in r²SCAN or might become so, and the hybrid hasn't tested any other charge. The valence-band top is the perfect cell's highest level, moved by r²SCAN's step from its k-point to the true top, and the gap of 2.6 eV is HSE06's by our DFT code. These values leave out spin–orbit coupling, which narrows the ground state's gap by 0.10 eV.", "As the Fermi level rises through the gap, the defect's charge goes from 0 to −1. (0/−1) is shallow: no deeper state of its hole was found, and a hydrogen-like model with a calculated band mass of 0.5 free-electron masses binds it by roughly 0.073 eV. No positive state was found to be stable in the gap.", "Counting from the valence-band top, the study from r²SCAN's energies, in the same gap, has (0/−1) shallow, about 0.073 eV from the valence-band top by a hydrogen-like model.", "At a charge of −1, it has 4 Zn at 1.97 Å, where S had 4 Zn at 2.34 to 2.38 Å.", "In HSE06 some of the charge is in a band at a charge of 0, so that state is left out.", "These further numbers aren't settled. A state at a charge of 0 isn't counted, since some of the charge is in a band. If it is counted, then by HSE06's own states, at 0 and −1, (0/−1) lies 0.28 eV above the valence-band top. The energy of so spread a hole depends on the cell. At its one k-point, the perfect crystal's highest filled level lies 0.08 eV below the valence-band top, and the hole gains up to 0.12 eV by exchange with itself.", "A shallow level's depth isn't the hybrid's own, since the model takes its mass and permittivity from the study in r²SCAN. HSE06 often makes so wide a gap too narrow, by a few tenths of an eV or, in the widest, by over 2 eV, so levels may lie further from one edge or both than is given, and one just inside the true gap may be missed."], "on_the_method": {"known_error": "Only two deep acceptors' levels were checked, which were 0.06 and 0.13 eV deeper than measured."}}, "run_times": {"this_property": ["Our DFT code, r²SCAN single point (12 atoms, 36 k-points): 11 s on 4 vCPUs (Intel Xeon 6975P-C).", "Our DFT code, HSE06 single point (12 atoms, 36 k-points): 83 s on 16 vCPUs (Intel Xeon).", "Our DFT code, r²SCAN single point with band energies (12 atoms, 80 k-points, bands at 4 k-points): 13 s on 4 vCPUs (Intel Xeon 6975P-C).", "Our DFT code, r²SCAN DFPT Γ-point phonons, permittivity and Born charges with their ground state (12 atoms, 4×4×4 k-mesh, further k-points of its own for the field's response): 1.8 min on 16 vCPUs (AMD EPYC).", "pydefect, finite-size charge corrections, 11 runs: 1 to 3 s each on 4 vCPUs (AMD EPYC), summing to 24 s.", "Its runs, timed or not, include those on the perfect crystal, and the semilocal search for the defect's structures."]}}